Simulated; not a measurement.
{"formula": "Ag2CuCoO4", "space_group": "P2/m", "property": "relaxed structure and formation energy", "method": {"name": "r²SCAN+U (U = 3 eV on Cu and 2.3 eV on Co)", "program": "dft", "known_error": "On oxides, oxysalts and halides of mono- and divalent Cu in our tests, each left out of the fit of its elements' energies, it missed measured formation enthalpies by 0.02 eV per atom on average. Its competing phases and elements may have used any of our builds. Put on one zero, their energies agreed within 0.13 meV per atom in nine of ten, but about one magnetic run in fifty ended in another state."}, "notes": ["A learned potential took the relaxation's first steps, and DFT finished it. No distortion of lower symmetry was looked for, except any that an order of spins or orbitals brings, so the crystal may be unstable against one.", "The hull is built from a list of measured and predicted phases of these elements, in the same method. Most of those were relaxed by a learned potential and then loosely by DFT, which in a few left the potential's cell as it was.", "The energies of the metals with a U, and of O₂, F₂ and Cl₂, each have a shift that is fitted to measured formation enthalpies.", "A label such as Ag1 counts that element's sites, in the structure's order.", "The formation energy is relative to fcc Ag, Cu's fitted energy, Co's fitted energy and O₂'s fitted energy.", "Our list of phases has no other structure of this formula, so none was compared.", "Its gap is called direct or indirect in the zone of the magnetic cell, which is twice as large as the crystal's primitive cell and folds its bands.", "In our tests on ten oxides and oxychlorides of divalent Cu, the gap in r²SCAN with a U missed measured ones by 0.4 eV on average, and was from 1.0 too narrow to 0.4 too wide.", "r²SCAN+U can choose the wrong magnetic order, or give one to a crystal that really has none.", "Where Cu is beyond divalent, the gap and the moments can be false: r²SCAN with a U gave both to LaCuO₃, whose films are paramagnetic metals (Wang et al., arXiv:2504.07369, 2025)."], "values": {"formation_energy_eV_per_atom": -0.715, "energy_above_hull_meV_per_atom": 13, "band_gap_eV": 0.39, "gap_is_direct": false, "least_direct_gap_eV": 0.6, "density_g_per_cm3": 7.4, "volume_Å3_per_atom": 11.28, "magnetic_order": "antiferromagnetic", "kind_of_order_is_decided_in_this_method": true, "net_moment_μB_per_formula_unit": 0.0, "dimensions_of_bonding": 3, "is_polar": false, "nearest_neighbours_Å": {"Co–O": 1.9, "Cu–O": 1.98, "Ag–O": 2.08}, "neighbours": {"Ag1": "2 O at 2.08 Å (180° apart) and 6 Ag (2 at 2.91 and 4 at 2.92 Å)", "Ag2": "2 O at 2.09 Å (180° apart) and 6 Ag (2 at 2.91 and 4 at 2.92 Å)", "Cu": "6 O (4 at 1.98 and 2 at 2.00 Å) [CuO₆ octahedron, angles 81 to 99°]", "Co": "6 O (2 at 1.90 and 4 at 1.92 Å) [CoO₆ octahedron, angles 82 to 98°]", "O1": "1 Co at 1.90 Å, 2 Cu at 1.98 Å and 1 Ag at 2.08 Å", "O2": "2 Co at 1.92 Å, 1 Cu at 2.00 Å and 1 Ag at 2.09 Å"}, "shortest_distances_of_other_pairs_Å": {"Cu–Cu": 2.91, "Co–Co": 2.91, "Cu–Co": 2.92, "Ag–Cu": 3.5, "Ag–Co": 3.5}, "lowest_mixture_of_other_formulas": [{"formula": "AgCoO2", "space_group": "P6_3/mmc", "share_of_atoms": 0.5, "formation_energy_eV_per_atom": -0.935, "structure_is_from": "the Materials Project"}, {"formula": "AgO", "space_group": "P2_1/c", "share_of_atoms": 0.25, "formation_energy_eV_per_atom": -0.23, "structure_is_from": "the Materials Project"}, {"formula": "CuO", "space_group": "C2/c", "share_of_atoms": 0.25, "formation_energy_eV_per_atom": -0.813, "structure_is_from": "the Materials Project"}], "energy_above_that_mixture_meV_per_atom": 13}, "structure": {"cell": {"a": 5.061, "b": 2.908, "c": 6.363, "beta": 105.47}, "sites": [["Ag", "1a", 0, 0, 0], ["Ag", "1e", 0.5, 0.5, 0], ["Cu", "1f", 0, 0.5, 0.5], ["Co", "1g", 0.5, 0, 0.5], ["O", "2m", 0.1246, 0, 0.3384], ["O", "2n", 0.3975, 0.5, 0.6595]], "relaxed_in": "r²SCAN+U (U = 3 eV on Cu and 2.3 eV on Co)", "before_relaxation": {"source": "a calculated one, made by putting other elements into a structure from the Materials Project or the Crystallography Open Database and relaxing it with the learned potential PET-OMat", "space_group": "P2/m", "cell": {"a": 5.143, "b": 2.954, "c": 6.398, "beta": 105.9}, "sites": [["Ag", "1a", 0, 0, 0], ["Ag", "1e", 0.5, 0.5, 0], ["Cu", "1f", 0, 0.5, 0.5], ["Co", "1g", 0.5, 0, 0.5], ["O", "2m", 0.125, 0, 0.3405], ["O", "2n", 0.397, 0.5, 0.6578]]}}, "notes_on_the_results": {"notes": ["Through its 6 O, Cu shares edges with 2 Cu and 4 Co. Through its 6 O, Co shares edges with 4 Cu and 2 Co. That count leaves out Ag.", "Occupations of the d shells' natural orbitals, out of 1 for each spin, with U = 2.3 eV on Co and 3 eV on Cu: Cu, majority 1.00 × 3, 0.99 × 2 and minority 1.00 × 2, 0.99, 0.57, 0.56; Co, 0.99 × 3, 0.34, 0.33 in both spins."]}, "run_times": {"relaxation_and_ground_state": ["r²SCAN+U single point, 31 runs (8 atoms): from 10 s (288 k-points, light settings) to 60 s (288 k-points, spin-polarised, light settings) on 4 vCPUs (AMD EPYC), summing to 18 min.", "r²SCAN+U single point, 9 runs (spin-polarised): from 16 s (16 atoms, 168 k-points, light settings) to 63 s (8 atoms, 980 k-points) on 16 vCPUs (AMD EPYC), summing to 5.5 min.", "r²SCAN+U search for the lowest filling of the orbitals, 2 runs (8 atoms, spin-polarised, light settings): 1.9 min (45 k-points) and 3.7 min (30 k-points) on 4 vCPUs (AMD EPYC).", "r²SCAN+U relaxation, 7 runs (spin-polarised): from 22 s (8 atoms, 420 k-points, 6 steps) to 2.3 min (16 atoms, 192 k-points, 6 steps) on 16 vCPUs (AMD EPYC), summing to 10 min.", "r²SCAN+U single point with band energies, 3 runs (16 atoms, 210 k-points, spin-polarised): from 18 s (bands at 20 k-points) to 42 s (bands at 205 k-points) on 16 vCPUs (AMD EPYC), summing to 79 s.", "Together these used 6.1 vCPU-hours."]}}